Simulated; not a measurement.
{"formula": "C8H6AgN3O2", "space_group": "P2_1/c", "property": "orbital make-up of the electronic states", "method": {"name": "r²SCAN+rVV10, with Löwdin's projections of the states", "program": "our DFT code", "known_error": "In our tests on 61 crystals, our DFT code and VASP agreed within 0.05 eV on a centre and 1 point on a share nine times in ten, but another choice of orbitals often changes a share by 10 to 60% of itself, and typically moves a centre by 0.1 eV, or by 0.3 for an early metal's d and 0.7 for a metal's p."}, "notes": ["Our DFT code projects the states on free atoms' orbitals, made orthogonal by Löwdin's method, and our own script averages over energy, so counts and shares are approximate.", "A shell's centre is the mean energy of the middle 80% of its filled states, over all its element's atoms, and its marks are the means around their 10% and 90% points. Its count includes its share of the bonds, so a formally empty shell has one too.", "Energies are from the valence-band top, and states are counted down to −12 eV. A shell may have gaps between its marks, so its centre is a mean and needn't be a level. Weight in a distant band can pull a mark far out, and the centre too.", "The shares of the highest filled and the lowest empty state are means over any states that are degenerate with them. Those within 0.3 eV can differ, since a flatter band nearby can outweigh that state.", "The rest of the states lies in shells that aren't named, such as most elements' outer s, or in no orbital, as between the atoms. Most metals' empty p shells aren't projected on, so their neighbours' counts and shares take in part of that weight.", "The remaining notes are on the crystal's structure and ground state.", "r²SCAN+rVV10 puts Cu's and Ag's filled d levels too high, so such a compound's gap is typically 0.6 to 1.1 eV too narrow, and can close."], "caution": "Some of these results are doubtful; see the notes after them.", "structure": {"cell": {"a": 13.691, "b": 4.366, "c": 16.233, "beta": 124}, "sites": [["Ag", "4e", 0.1277, 0.1883, 0.3435], ["C", "4e", 0.1202, 0.6325, 0.1212], ["C", "4e", 0.1584, 0.6595, 0.7103], ["C", "4e", 0.2764, 0.6544, 0.0842], ["C", "4e", 0.2821, 0.674, 0.514], ["C", "4e", 0.3675, 0.0372, 0.6531], ["C", "4e", 0.3816, 0.683, 0.5103], ["C", "4e", 0.4663, 0.0381, 0.6501], ["C", "4e", 0.4738, 0.6371, 0.0808], ["O", "4e", 0.0966, 0.6936, 0.7464], ["O", "4e", 0.2414, 0.0207, 0.2408], ["N", "4e", 0.1129, 0.5721, 0.492], ["N", "4e", 0.1692, 0.7249, 0.0661], ["N", "4e", 0.1794, 0.5113, 0.4597], ["H", "4e", 0.0247, 0.6393, 0.0713], ["H", "4e", 0.1491, 0.101, 0.648], ["H", "4e", 0.3605, 0.1751, 0.7051], ["H", "4e", 0.3851, 0.5528, 0.4551], ["H", "4e", 0.445, 0.1244, 0.4157], ["H", "4e", 0.4584, 0.6764, 0.7974]], "relaxed_in": "r²SCAN+rVV10", "starting_structure": "a measured one from the Crystallography Open Database"}, "values": {"filled_shells": {"Ag 4d": {"electrons_per_atom": 9.8, "centre_eV": -1.91, "lower_mark_eV": -3.4, "upper_mark_eV": -0.7}, "C 2p": {"electrons_per_atom": 2.7, "centre_eV": -5.55, "lower_mark_eV": -10.1, "upper_mark_eV": -1.5}, "O 2p": {"electrons_per_atom": 4.7, "centre_eV": -3.61, "lower_mark_eV": -7.3, "upper_mark_eV": -0.9}, "N 2p": {"electrons_per_atom": 3.1, "centre_eV": -5.59, "lower_mark_eV": -10.7, "upper_mark_eV": -1.7}, "H 1s": {"electrons_per_atom": 0.7, "centre_eV": -6.2, "lower_mark_eV": -9.9, "upper_mark_eV": -3.7}}, "shares_within_0.3_eV_of_the_valence_band_top_percent": {"Ag 4d": 45, "O 2p": 32, "N 2p": 6, "C 2p": 3, "the rest": 13}, "shares_within_0.3_eV_of_the_conduction_band_bottom_percent": {"N 2p": 50, "C 2p": 45, "H 1s": 1, "the rest": 4}, "shares_of_the_highest_filled_state_percent": {"Ag 4d": 42, "O 2p": 38, "N 2p": 5, "C 2p": 3, "the rest": 12}, "shares_of_the_lowest_empty_state_percent": {"N 2p": 47, "C 2p": 47, "H 1s": 1, "O 2p": 1, "Ag 4d": 1, "the rest": 4}}, "ground_state": {"method": "r²SCAN+rVV10", "program": "our DFT code", "energy_above_hull_meV_per_atom": 289, "magnetic_order": "none"}, "notes_on_the_results": {"notes": ["What a shell has below the lowest energy that is counted, as in the 2s bands of N, O and F, is left out, so its count can be short. That limit may run through a band here, so the marks and centres of C 2p and N 2p may depend on it.", "The remaining notes are on the crystal's structure and ground state.", "Its volume ends 6% smaller than in the measured structure from which it began. The calculation leaves out thermal and zero-point expansion."]}, "run_times": {"this_property": ["Our DFT code, r²SCAN+rVV10 single point with density of states (80 atoms, 54 k-points, 325-point k-mesh for the density of states): 3.6 min on 16 vCPUs (AMD EPYC)."]}}